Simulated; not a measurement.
{"film": "Cu", "face": "Cu(111)", "precursor": "Cu(hfac)2", "co_reactants": ["H2O"], "abbreviations": {"Hhfac": "hexafluoroacetylacetone (enol), C5H2O2F6", "hfac": "hexafluoroacetylacetonate, C5HO2F6"}, "about": "A calculated cycle of thermal atomic layer deposition (ALD), in growth on one face of the film itself, so it says nothing of nucleation on another material. Its values are calculated, and use a measurement only where they say so. The precursor and the process may never have been tried, and volatility wasn't calculated. * marks an adsorbed species, (g) a gas and (s) a solid. Formulas show which atoms are joined, and no multiple bonds.", "caveat": "In rev-vdW-DF2's tests of this slab with Cl, CO and an adatom, a finer k-mesh than the energies' moved an energy of adsorption by up to 0.02 eV (1.4%), a wider cell (where the site was the same) by 0.03 eV (2.2%), and more held layers by 0.04 eV (3.0%), where the percentages are of those energies' mean size.", "series": ["Thermal ALD on Cu(111) with H2O, in which the metal's precursor changes", "Thermal ALD on Cu(111) from Cu(hfac)2, in which the co-reactant changes", "Thermal ALD from Cu(hfac)2 and H2O, in which the film or its face changes"], "conditions": "Cu(hfac)2 at 10 Pa for 2 s, then H2O at 100 Pa for 10 s, each followed by 5 s in vacuum.", "method": {"slab": "The slab was cut from the crystal at rev-vdW-DF2's lattice (a = 3.608 Å), and is 6.2 Å thick, with its lowest 50% of atoms held.", "dft": "Plane-wave PAW DFT in our DFT code. Each adsorbed fragment and each step was calculated alone on a slab about 11 to 14 Å wide. Learned potentials proposed poses and paths, and rev-vdW-DF2 gave the structures and the adsorbates' harmonic vibrations. r²SCAN+rVV10, optB88-vdW and RPBE are single points on those. optB88-vdW is close kin to rev-vdW-DF2, so their agreement shows little. RPBE has no dispersion, and can leave a molecule unbound on those structures, which acts as a false barrier to its landing, so its kinetics means little for bulky precursors.", "network": "The steps were listed by rule: the loss of each ligand, the scissions of small fragments, chosen transfers of H and of ligands, and the ways to volatile products. A step outside that list may be faster. A metal complex or silane that any of our cycles doses is taken only in the pose in which it lands, even where a step makes it on the face. Some have a form that is lower by 0.2 to about 2 eV, so such a step can be far too slow. A larger ligand breaks down only by the one or two routes that a rough search with the learned potential PET-MAD found easiest, and takes H in one order. That choice matters: for one Ru precursor, adding other cycles' carbon fragments cut the growth 7 to 600 times, and the precursor's own deposition thousands of times.", "rates": "Harmonic transition-state theory, on the adsorbates' own modes less a saddle's lowest, with those under 50 cm⁻¹ raised to that, and ideal gases with their full entropy. There's no tunnelling, and equivalent paths count once. Diffusion and a molecule's landing in its adsorbed state are assumed to have no barrier. An atom joins or leaves a solid, with no barrier, as a bare adatom. On a flat face a lone one usually lies well above the solid, so the last ligand may leave more easily at a real step or island. A metal atom can also do so with one of the face's O, as at a kink, and in a further run with one halogen. Either can give etching, which may or may not be real. Where DFT's layers of a compound film's own elements, or of Al or Zn, gather into islands, atoms also pass straight between those and the solids, which can speed etching as well as growth, though a step's values are a lone adatom's. Other atoms first have to leave theirs.", "simulation": "Our own mean-field rate equations, with 15 sites a nm² and nothing fitted to measurements, ran from the clean face for up to 100 cycles. Residues can go on building up for thousands, so even a growth that isn't marked as still changing may later fall, or stop. By-products never return, one with a metal, Si or B but no C or H leaves no faster than its vapour pressure in that functional allows (where it isn't also a reactant, and the calculated solids and 100 Pa of O2 can make it up; RPBE's is often many powers of ten above the others', and can give false etching), and the face keeps its structure. In a cycle, residues stay on top and block the face, and a solid that their chemical potentials favour is only noted. The precursor was also run by itself, on the steps that all its cycles on this face share, and once more with its metal's carbides, nitrides, oxides and phosphides free to grow and one atomic layer of the film within reach. Any carbon of its own can also become graphite, with no barrier, in a third such run, and in no other. In those three its own O, and its N except on a nitride, are crowded as its other fragments are. No other solid has a surface of its own, so the model can miss the growth of an oxide that ends a real window. The cycles ended sooner only where they repeated exactly, or were very slow to integrate. Any others are marked as still changing if their deposit varied by over 5% plus 0.005 atoms a nm² in the last 30, unless they swing. A swing's mean can depend on the time steps. Bare foreign adatoms that are under 1e-20 a site name no solid, unless the face also holds islands of them, or bare carbon chains.", "crowding": "A fragment's binding weakens as in DFT's layers of it, or of one with the same two or more atoms other than H, and steeply beyond the densest, which a small cell can make too sharp for a large ligand. Any other, and NH3, is raised by the layer's spreading pressure times its van der Waals footprint, and if it's volatile by at most its binding. Any attraction in DFT's layers is left out, unless single atoms gather into islands. A gas with a calculated vapour pressure counts as volatile above 1e-4 Pa, a sharp switch that can itself start or stop the growth. Only this cycle's own layers lend their curves, so another cycle on this face may crowd the same fragment differently. A molecule that may lie on top of the layer takes almost no room, so one that evaporates slowly can pile up past a layer. A metal complex's saddle is raised as its reactants are, and any other by the mean of its two sides. There are no hydrogen bonds between unlike species, so NH3 and H2O are hindered too much. In 5678 of our rev-vdW-DF2 calculations of a fragment or a saddle in a layer of another, made after this rule was chosen, the mean rise was 0.52 eV, and 0.80 eV by this rule, whose mean error was 0.50 eV (77% of the rises' mean size). 40% of those layers were of O, CO, Cl or F, and 75% on pure metals. A full layer can jam, since a step's products need their whole size in it, which can give a false lack of growth. Growth can be very sensitive to those sizes: making one residue 7% smaller cut one cycle's a hundredfold, and giving fragments that differ only in H their own sizes, in place of one, moved some onsets by over 200 K, in several functionals alike. The model also assumes that H crowds only H, that bare metal atoms crowd only each other, that a co-reactant's own O, N, halogen, Si, B, Al or Zn species crowd only each other (but for O beside a halide or oxide precursor), and that all the rest crowd each other. In DFT's layers those groups do crowd each other. The assumption stands in for a real layer's defects and for reactions on top of it, so the groups' amounts can add up to more than a real face holds. One further run has a single group. Where a layer was calculated in two cells, and its lone fragment binds more strongly in the wider one than in the narrower, that gain is left out, as is any smaller repulsion."}, "checks_against_measurements": ["This model missed our pass mark against published processes (70% of each outcome right, and temperatures within 50 K, better than guessing their median and 75% in order). So did an earlier version, whose cases guided its changes. It ran at its own doses, on flat faces, and is fitted to no case, but wasn't built blind to any. Growth counted, self-limited or not, at any temperature that the paper tried, unless one foreign solid stayed favoured. The figures are rev-vdW-DF2's. Its new cases are too few for a pass. Of 6 processes that grew the metal, it grew it in 3, but all of those are just old cases with one more dose. In 6 that grew an oxide or a nitride, it grew no metal, but nothing else either. For 7 precursors, its temperatures of decomposition were a mean 219 K from the published ones (42% of the absolute temperature; +162 K with its sign), or 120 K (23%; +40 K) if their carbon can become graphite, against 85 K for guessing their median. Many of the published ones are only upper bounds, and one is disputed. On the old cases, which are no test of the changes, it grew the metal in 19 of the 24 that did (RPBE in 4, and rev-vdW-DF2 in 2 if every adsorbate crowds every other), and wrongly in 3 of the 11 that didn't. It was off by 78 K (16%; +58 K) in 18 lowest reported temperatures of growth, against 47 K for guessing, and by 267 K (50%; +255 K) in 8 of decomposition, or 126 K (24%; +37 K) with graphite, against 86 K. Temperatures outside 50 to 650 °C count as those ends, and without graphite 9 of the 15 precursors didn't decompose below 650 °C. Most of the processes that grew the metal burn the ligands of Ru, Rh or Ir, and none confirms the model's growth from a chloride, or of a silicide or an aluminide.", "The model also missed our pass mark on published processes for Co, Cu, Ni, Pt, W and four nitrides, with no silicide or aluminide among them. They were listed beforehand, but the model was then changed after runs on closely related cycles, and a few weren't calculated. In rev-vdW-DF2 it grew the metal in 13 of 15 that did (7 if every adsorbate crowds every other, and 4 in RPBE), though two of those were only a Cu precursor's own decomposition. The count stayed at 13 until more of nitrogen's steps were added, which made it 14, but that came after these results had been seen, so the gain is no test. It grew the metal in just 2 of 12 more that had been set aside as poorer tests. It grew a conducting nitride in 2 of 10 that did, and only from 450 °C. Of 28 that gave an oxide, another nitride or nothing, it wrongly grew the conductor in 11 (4 with that crowding), and nothing in 14. With O₂ or O₃ as the only co-reactant, all 12 processes of Co, Cu, Ni and W really gave oxides, but it gave the metal in 7. It was off by a mean 122 K (23% of the absolute temperature; +89 K with its sign) in 11 lowest reported temperatures of growth, most of all on the nitrides, against 79 K for guessing their median. In 11 temperatures of decomposition, many only bounds and none on Cu or Ni, it was off by 264 K (51%; +264 K), or 135 K (26%; +84 K) with graphite, against 66 K. Those figures count as 650 °C the 2 that didn't grow below that, and the 7 that didn't decompose (1 with graphite).", "Against the tabulated enthalpies of 26 whole reactions of 12 precursors (halides, carbonyls and RuO₄), for each molecule of precursor, the mean absolute error was 1.57 eV (47% of the mean size) in rev-vdW-DF2, 1.59 (47%) in r²SCAN+rVV10, 1.94 (57%) in optB88-vdW and 1.76 (52%) in RPBE. Every one was too far uphill in every method, so the methods' spread doesn't show this error. VASP repeated three of them in all but RPBE, and was a further 0.05 to 0.36 eV uphill (2% to 13% of the error). In rev-vdW-DF2, 93 differences between them of over 0.3 eV (5.1 on average) were 15% off, and 95% had the right sign. So rev-vdW-DF2 missed our pass mark (0.5 eV and 15%). For 3 that burn two precursors' ligands, the mean absolute error was 5.53 eV (8.9% of the mean size) in rev-vdW-DF2, 4.46 (7.1%) in r²SCAN+rVV10, 5.67 (9.1%) in optB88-vdW and 4.88 (7.8%) in RPBE. So rev-vdW-DF2 missed our pass mark (the same).", "Against 15 barriers of small molecules on Ru, Rh, Ir and NiAl, derived from measurements (three are those of functionals that match molecular beams, one of them RPBE), the mean absolute error was 0.41 eV (46% of the mean size) in rev-vdW-DF2, 0.50 (55%) in r²SCAN+rVV10, 0.35 (39%) in optB88-vdW and 0.16 (18%) in RPBE. On average rev-vdW-DF2 put the 7 from the gas 0.56 eV (77%) too low, the 5 splittings on the surface 0.29 eV (31%) too low and the 3 recombinations 0.28 eV (22%) too high. In rev-vdW-DF2, 29 differences between them of over 0.2 eV (0.87 on average) were 58% off, and 86% had the right sign. So rev-vdW-DF2 missed our pass mark (0.2 eV and 25%, with differences under 50% off and 85% right in sign). RPBE met it. Trends between faces are barely tested. No measured case had a halogen, a precursor or a large ligand, or was on Mo or a silicide.", "Against 9 binding energies of H, O and small molecules on Ru, Rh and Ir, derived from measurements, the mean absolute error was 0.33 eV (29% of the mean size) in rev-vdW-DF2, 0.49 (43%) in r²SCAN+rVV10, 0.33 (29%) in optB88-vdW and 0.29 (25%) in RPBE. In rev-vdW-DF2, all of them were too strong. RPBE's error is mostly that of NH₃ and two alkanes, which it binds too weakly or not at all. In rev-vdW-DF2, 7 differences between them of over 0.2 eV (0.61 on average) were 25% off, and 100% had the right sign. So rev-vdW-DF2 missed our pass mark (0.2 eV and 25%, with differences under 50% off and 85% right in sign). Trends between faces are barely tested. No measured case had a halogen, a precursor or a large ligand, or was on Mo or a compound."], "this_network": {"fragments": 72, "steps": {"with a saddle": 102, "with an estimated top": 1, "dropped, since a fragment of theirs falls apart by itself": 1}, "layers": 12}, "how_steps_are_given": "Each functional's list is the reaction energy and the barrier (electronic, in eV), and log10 of the rate constant per second at 200, 300 and 400 °C. All are for the bare face, and count from reactants that lie apart, so crowding changes them. A rate is the constant times each reactant's coverage, and a landing's is for one site at its dose's pressure. The bonds and the prefactor are rev-vdW-DF2's, and the prefactor goes with the electronic barrier at 300 °C. The lists of fastest steps rank only scissions, chosen transfers and desorption, and not additions or most other reverse steps, which may be faster.", "cycle": {"simulation": "rev-vdW-DF2's at 400 °C", "outcome": "self-limited growth, with solid C favoured", "its last cycle's balance for each Cu atom, to two figures, without traces but with side reactions, which an endless supply of gas can make huge": "Cu(hfac)2(g) + 5.9 H2O(g) → Cu(s) + 0.59 Hhfac(g) + 4.2 CO2(g) + 1.2 C2H2(g) + 0.28 CO(g) + 0.82 H2(g) + 8.4 HF(g)", "route": "One closed route along that cycle's net flows, for one unit of Cu. Others run beside it, so its net reaction needn't be the balance.", "net": {"reaction": "Cu(hfac)2(g) + 4 H2O(g) → Cu(s) + Hhfac(g) + 3 CO2(g) + C2H2(g) + 6 HF(g)", "electronic energy, and free energy at 200, 300 and 400 °C with each gas at 1 bar, in eV": {"rev-vdW-DF2": [-0.35, -5.06, -5.95, -6.86], "r²SCAN+rVV10": [0.53, -4.18, -5.08, -5.98], "optB88-vdW": [-0.35, -5.06, -5.96, -6.86], "RPBE": [-1.73, -6.43, -7.33, -8.24]}, "agreement": "The functionals agree on the sign at 300 °C, where they differ by up to 2.25 eV, or 37% of its mean size.", "by_other_methods": {"about": "Enthalpy at 298 K, partly from measurement. The gases and the solid's free atoms are in each method, in Gaussians, with rev-vdW-DF2's vibrations. The atoms condense by their elements' measured enthalpies of sublimation (CRC Handbook, 2000), and a compound forms from its elements in rev-vdW-DF2. It has no spin–orbit coupling, whose lowering of a heavy atom would put deposition further downhill. No rate or simulation uses it. Against the tabulated enthalpies of 12 reductions of gaseous halides and oxides by H₂, the mean absolute error was 0.46 eV (20% of the mean size) in ωB97M-V, 0.55 (23%) in ωB97M(2) and 0.35 (15%) in CCSD(T). So ωB97M-V missed our pass mark (0.5 eV and 15%). On the 26 reactions by which the slabs' methods were checked, the mean absolute error was 0.72 eV (21% of the mean size) in ωB97M-V, 0.85 (25%) in ωB97M(2) and 0.32 (9.4%) in CCSD(T). On the 3 that burn ligands, the mean absolute error was 1.68 eV (2.7% of the mean size) in ωB97M-V, 1.68 (2.7%) in ωB97M(2) and 0.32 (2.1%) in CCSD(T) (on the 1 that gave a value). No scored case had Rh or Ir.", "enthalpy_at_25_°C_eV": {"ωB97M-V": -0.31, "ωB97M(2)": -0.86}}}, "doses": [{"dose": "Cu(hfac)2", "sum": "Cu(hfac)2(g) → Cu(s) + Hhfac(g) + CF3C(O)CC(CF3)O*", "steps": [{"step": "Cu(hfac)2(g) → Cu(hfac)2*", "rev-vdW-DF2": [-1.65, 0.0, 3.6, 3.5, 3.5], "r²SCAN+rVV10": [-2.08, 0.0, 3.6, 3.5, 3.5], "optB88-vdW": [-2.04, 0.0, 3.6, 3.5, 3.5], "RPBE": [0.42, 0.42, -5.9, -4.9, -4.2]}, {"step": "Cu(hfac)2* → Cu(hfac)* + hfac*", "rev-vdW-DF2": [0.04, 0.1, 11.5, 11.7, 11.9], "r²SCAN+rVV10": [-0.01, 0.11, 11.4, 11.6, 11.8], "optB88-vdW": [0.16, 0.16, 11.6, 11.8, 11.9], "RPBE": [-0.17, 0.04, 12.1, 12.2, 12.3], "bonds_at_the_saddle": "Cu–O 2.46 Å", "log10_prefactor": 12.6}, {"step": "Cu(hfac)* → Cu* + hfac*", "rev-vdW-DF2": [0.62, 0.69, 5.7, 7.0, 7.9], "r²SCAN+rVV10": [0.56, 0.67, 5.9, 7.1, 8.0], "optB88-vdW": [0.59, 0.63, 6.4, 7.5, 8.3], "RPBE": [1.07, 1.07, 1.6, 3.6, 5.0], "bonds_at_the_saddle": "Cu–O 3.89 Å", "log10_prefactor": 13.0}, {"step": "hfac* → CF3C(O)CC(CF3)O* + H*", "rev-vdW-DF2": [0.37, 1.15, 1.7, 3.6, 4.9], "r²SCAN+rVV10": [0.22, 1.15, 1.8, 3.6, 4.9], "optB88-vdW": [0.46, 1.26, 0.6, 2.6, 4.1], "RPBE": [0.62, 1.3, 0.2, 2.3, 3.8], "bonds_at_the_saddle": "C–H 1.70 Å", "log10_prefactor": 13.7}, {"step": "hfac* + H* → Hhfac*", "rev-vdW-DF2": [0.1, 0.88, 4.4, 6.0, 7.1], "r²SCAN+rVV10": [0.54, 1.17, 1.4, 3.5, 5.0], "optB88-vdW": [0.1, 0.91, 4.1, 5.8, 6.9], "RPBE": [-0.38, 0.68, 6.5, 7.8, 8.6], "bonds_at_the_saddle": "O–H 1.37 Å", "log10_prefactor": 13.7}, {"step": "Hhfac* → Hhfac(g)", "rev-vdW-DF2": [0.47, 0.47, 12.9, 13.1, 13.1], "r²SCAN+rVV10": [0.67, 0.67, 10.7, 11.8, 12.5], "optB88-vdW": [0.66, 0.66, 10.8, 11.9, 12.6], "RPBE": [-0.35, 0.0, 13.0, 13.1, 13.1], "log10_prefactor": 17.2}, {"step": "Cu* → Cu(s)", "reaction_energy_eV": {"rev-vdW-DF2": -0.81, "r²SCAN+rVV10": -0.97, "optB88-vdW": -0.76, "RPBE": -0.7}}]}, {"dose": "H2O", "sum": "CF3C(O)CC(CF3)O* + 4 H2O(g) → 3 CO2(g) + C2H2(g) + 6 HF(g)", "steps": [{"step": "CF3C(O)CC(CF3)O* → CF2C(O)CC(CF3)O* + F*", "rev-vdW-DF2": [0.59, 0.94, 3.6, 5.3, 6.5], "r²SCAN+rVV10": [0.36, 0.93, 3.6, 5.3, 6.5], "optB88-vdW": [0.58, 0.91, 3.9, 5.5, 6.7], "RPBE": [0.94, 1.16, 1.2, 3.3, 4.8], "bonds_at_the_saddle": "C–F 1.98 Å", "log10_prefactor": 13.5}, {"step": "CF2C(O)CC(CF3)O* → CF3C(O)CC(CF)O* + F*", "rev-vdW-DF2": [0.03, 0.8, 5.1, 6.5, 7.5], "r²SCAN+rVV10": [-0.21, 0.7, 6.1, 7.3, 8.2], "optB88-vdW": [0.0, 0.75, 5.6, 7.0, 7.9], "RPBE": [0.19, 0.92, 3.8, 5.4, 6.6], "bonds_at_the_saddle": "C–F 2.04 Å", "log10_prefactor": 13.5}, {"step": "CF3C(O)CC(CF)O* → CF2C(O)CC(CF)O* + F*", "rev-vdW-DF2": [0.55, 0.79, 4.9, 6.4, 7.4], "r²SCAN+rVV10": [0.44, 0.79, 5.0, 6.4, 7.4], "optB88-vdW": [0.51, 0.75, 5.4, 6.7, 7.7], "RPBE": [0.67, 0.93, 3.4, 5.1, 6.3], "bonds_at_the_saddle": "C–F 2.06 Å", "log10_prefactor": 13.3}, {"step": "CF2C(O)CC(CF)O* → CF2C(O)CCO* + CF*", "rev-vdW-DF2": [0.09, 0.93, 3.5, 5.2, 6.3], "r²SCAN+rVV10": [0.1, 0.83, 4.5, 6.0, 7.0], "optB88-vdW": [0.05, 0.95, 3.2, 4.9, 6.1], "RPBE": [-0.14, 1.17, 0.9, 3.0, 4.4], "bonds_at_the_saddle": "C–C 2.13 Å", "log10_prefactor": 13.3}, {"step": "CF2C(O)CCO* → CFC(O)CCO* + F*", "rev-vdW-DF2": [-0.16, 0.58, 7.0, 8.1, 8.8], "r²SCAN+rVV10": [-0.4, 0.51, 7.8, 8.8, 9.4], "optB88-vdW": [-0.17, 0.56, 7.3, 8.3, 9.0], "RPBE": [-0.02, 0.69, 5.9, 7.2, 8.1], "bonds_at_the_saddle": "C–F 2.15 Å", "log10_prefactor": 13.2}, {"step": "CFC(O)CCO* → CFCO* + CCO*", "rev-vdW-DF2": [0.15, 0.59, 7.2, 8.3, 9.0], "r²SCAN+rVV10": [-0.03, 0.57, 7.4, 8.4, 9.2], "optB88-vdW": [0.21, 0.58, 7.3, 8.3, 9.1], "RPBE": [0.16, 0.61, 7.0, 8.1, 8.9], "bonds_at_the_saddle": "C–C 2.25 Å", "log10_prefactor": 13.5}, {"step": "CFCO* → CCO* + F*", "rev-vdW-DF2": [-1.49, 0.33, 9.9, 10.5, 11.0], "r²SCAN+rVV10": [-1.73, 0.44, 8.7, 9.6, 10.2], "optB88-vdW": [-1.6, 0.22, 11.0, 11.5, 11.8], "RPBE": [-1.52, 0.25, 10.7, 11.2, 11.6], "bonds_at_the_saddle": "C–F 1.78 Å", "log10_prefactor": 13.4}, {"step": "H2O(g) → H2O*", "times": "4", "rev-vdW-DF2": [-0.31, 0.0, 5.3, 5.2, 5.2], "r²SCAN+rVV10": [-0.44, 0.0, 5.3, 5.2, 5.2], "optB88-vdW": [-0.32, 0.0, 5.3, 5.2, 5.2], "RPBE": [0.04, 0.04, 2.9, 3.2, 3.5]}, {"step": "CF* → C* + F*", "rev-vdW-DF2": [0.65, 1.73, -4.8, -1.6, 0.6], "r²SCAN+rVV10": [0.35, 1.66, -4.1, -1.0, 1.1], "optB88-vdW": [0.61, 1.7, -4.4, -1.3, 0.9], "RPBE": [0.87, 1.86, -6.2, -2.8, -0.4], "bonds_at_the_saddle": "C–F 2.08 Å", "log10_prefactor": 13.6}, {"step": "2 C* → C2*", "times": "2", "note": "Its top isn't a converged saddle, but is held where a learned potential's was.", "rev-vdW-DF2": [-3.13, 0.0, 13.0, 13.1, 13.1], "r²SCAN+rVV10": [-3.19, 0.0, 13.0, 13.1, 13.1], "optB88-vdW": [-3.19, 0.0, 13.0, 13.1, 13.1], "RPBE": [-3.19, 0.0, 13.0, 13.1, 13.1], "log10_prefactor": 13.1}, {"step": "CC(O)O* → CO2* + C*", "times": "3", "rev-vdW-DF2": [0.43, 0.76, 5.6, 7.0, 8.0], "r²SCAN+rVV10": [0.47, 0.78, 5.4, 6.9, 7.9], "optB88-vdW": [0.41, 0.75, 5.7, 7.1, 8.1], "RPBE": [0.1, 0.69, 6.3, 7.6, 8.5], "bonds_at_the_saddle": "C–C 2.13 Å", "log10_prefactor": 13.7}, {"step": "CO2* → CO2(g)", "times": "3", "rev-vdW-DF2": [0.14, 0.14, 12.6, 12.7, 12.8], "r²SCAN+rVV10": [0.21, 0.21, 11.9, 12.1, 12.2], "optB88-vdW": [0.19, 0.19, 12.1, 12.3, 12.4], "RPBE": [-0.08, 0.0, 13.0, 13.1, 13.1], "log10_prefactor": 14.0}, {"step": "CHCO* → CCO* + H*", "times": "2", "rev-vdW-DF2": [-0.02, 0.9, 4.8, 6.2, 7.2], "r²SCAN+rVV10": [-0.14, 0.87, 5.1, 6.5, 7.4], "optB88-vdW": [0.03, 0.99, 3.8, 5.4, 6.5], "RPBE": [0.02, 0.94, 4.3, 5.8, 6.9], "bonds_at_the_saddle": "C–H 1.68 Å", "log10_prefactor": 14.1}, {"step": "C2* + H* → CHC*", "rev-vdW-DF2": [-0.56, 0.89, 4.3, 5.9, 7.0], "r²SCAN+rVV10": [-0.42, 0.98, 3.3, 5.0, 6.3], "optB88-vdW": [-0.57, 0.93, 3.8, 5.5, 6.7], "RPBE": [-0.62, 0.89, 4.2, 5.8, 7.0], "bonds_at_the_saddle": "C–H 1.54 Å", "log10_prefactor": 13.7}, {"step": "CHC* + H* → C2H2*", "rev-vdW-DF2": [-0.64, 1.05, 2.6, 4.5, 5.8], "r²SCAN+rVV10": [-0.53, 1.17, 1.2, 3.4, 4.9], "optB88-vdW": [-0.65, 1.08, 2.2, 4.1, 5.5], "RPBE": [-0.69, 1.06, 2.5, 4.4, 5.7], "bonds_at_the_saddle": "C–H 1.59 Å", "log10_prefactor": 13.7}, {"step": "C2H2* → C2H2(g)", "rev-vdW-DF2": [1.47, 1.47, 1.5, 4.2, 6.0], "r²SCAN+rVV10": [1.9, 1.9, -3.1, 0.4, 2.8], "optB88-vdW": [1.34, 1.34, 2.9, 5.3, 7.0], "RPBE": [0.75, 0.75, 9.2, 10.5, 11.4], "log10_prefactor": 17.1}, {"step": "OH* + F* → HF* + O*", "times": "6", "rev-vdW-DF2": [0.8, 0.8, 6.6, 8.1, 9.0], "r²SCAN+rVV10": [1.12, 1.12, 3.2, 5.3, 6.8], "optB88-vdW": [0.83, 0.83, 6.3, 7.9, 8.8], "RPBE": [0.46, 0.47, 8.9, 9.6, 10.1], "bonds_at_the_saddle": "F–H 1.16 Å, H–O 1.22 Å", "log10_prefactor": 15.1}, {"step": "HF* → HF(g)", "times": "6", "rev-vdW-DF2": [0.15, 0.15, 11.9, 12.1, 12.2], "r²SCAN+rVV10": [0.2, 0.2, 11.4, 11.6, 11.8], "optB88-vdW": [0.17, 0.17, 11.7, 11.9, 12.0], "RPBE": [0.02, 0.02, 13.0, 13.1, 13.1], "log10_prefactor": 13.4}, {"step": "C2* + O* → CCO*", "rev-vdW-DF2": [-1.55, 1.54, -3.0, -0.2, 1.8], "r²SCAN+rVV10": [-1.17, 1.84, -6.2, -2.8, -0.4], "optB88-vdW": [-1.55, 1.54, -3.0, -0.2, 1.8], "RPBE": [-2.01, 1.5, -2.5, 0.2, 2.2], "bonds_at_the_saddle": "C–O 1.82 Å", "log10_prefactor": 13.4}, {"step": "CCO* + O* → CC(O)O*", "times": "3", "rev-vdW-DF2": [0.86, 1.18, 0.2, 2.4, 3.9], "r²SCAN+rVV10": [1.08, 1.3, -1.1, 1.3, 3.0], "optB88-vdW": [0.9, 1.21, -0.1, 2.1, 3.6], "RPBE": [0.78, 1.28, -0.9, 1.5, 3.1], "bonds_at_the_saddle": "C–O 1.79 Å", "log10_prefactor": 12.8}, {"step": "H2O* + O* → 2 OH*", "times": "4", "rev-vdW-DF2": [-0.55, 0.0, 13.0, 12.9, 12.7], "r²SCAN+rVV10": [-0.78, 0.0, 13.0, 13.1, 13.0], "optB88-vdW": [-0.56, 0.0, 13.0, 12.9, 12.6], "RPBE": [-0.26, 0.08, 11.7, 11.7, 11.6], "bonds_at_the_saddle": "O–H 1.38 Å, H–O 1.11 Å", "log10_prefactor": 12.9}, {"step": "CCO* + OH* → CHCO* + O*", "times": "2", "rev-vdW-DF2": [0.58, 1.09, 2.5, 4.3, 5.6], "r²SCAN+rVV10": [0.65, 1.18, 1.5, 3.5, 4.8], "optB88-vdW": [0.55, 1.11, 2.3, 4.1, 5.4], "RPBE": [0.56, 1.09, 2.5, 4.3, 5.6], "bonds_at_the_saddle": "C–H 1.34 Å, H–O 1.32 Å", "log10_prefactor": 13.9}]}]}, "competing_reactions": {"fastest_steps_of_each_reactant_and_ligand": {"Cu(hfac)2*": [{"step": "Cu(hfac)2* → Cu(hfac)* + hfac*", "values": "as above"}, {"step": "Cu(hfac)2* + H* → Cu(hfac)* + Hhfac*", "rev-vdW-DF2": [0.15, 5.1, 6.6, 7.7], "r²SCAN+rVV10": [0.53, 1.07, 2.7, 4.6, 6.0], "optB88-vdW": [0.25, 0.87, 4.8, 6.3, 7.4], "RPBE": [-0.54, 0.67, 6.9, 8.1, 8.9], "bonds_at_the_saddle": "Cu–O 2.40 Å, O–H 1.35 Å", "log10_prefactor": 14.0}, {"step": "Cu(hfac)2* → Cu(CF3C(O)CC(CF3)O)(hfac)* + H*", "rev-vdW-DF2": [0.36, 1.22, 1.7, 3.6, 5.0], "r²SCAN+rVV10": [0.08, 1.09, 3.0, 4.7, 5.9], "optB88-vdW": [0.46, 1.32, 0.6, 2.7, 4.2], "RPBE": [0.94, 1.64, -2.8, -0.1, 1.8], "bonds_at_the_saddle": "C–H 1.66 Å", "log10_prefactor": 14.3}, {"step": "Cu(hfac)2* → Cu(hfac)2(g)", "rev-vdW-DF2": [1.65, 1.65, 0.3, 3.3, 5.3], "r²SCAN+rVV10": [2.08, 2.08, -4.2, -0.5, 2.1], "optB88-vdW": [2.04, 2.04, -3.8, -0.1, 2.4], "RPBE": [-0.42, 0.0, 13.0, 13.1, 13.1], "log10_prefactor": 17.8}], "H2O*": [{"step": "H2O* + O* → 2 OH*", "values": "as above"}, {"step": "H2O* → H2O(g)", "rev-vdW-DF2": [0.31, 0.31, 11.7, 12.1, 12.3], "r²SCAN+rVV10": [0.44, 0.44, 10.2, 10.8, 11.3], "optB88-vdW": [0.32, 0.32, 11.5, 11.9, 12.2], "RPBE": [-0.04, 0.0, 13.0, 13.1, 13.1], "log10_prefactor": 14.8}, {"step": "H2O* + F* → HF* + OH*", "rev-vdW-DF2": [0.24, 0.24, 10.7, 11.0, 11.3], "r²SCAN+rVV10": [0.34, 0.34, 9.7, 10.2, 10.6], "optB88-vdW": [0.27, 0.27, 10.4, 10.8, 11.1], "RPBE": [0.2, 0.2, 11.0, 11.3, 11.5], "bonds_at_the_saddle": "O–H 2.16 Å, H–F 0.94 Å", "log10_prefactor": 13.2}], "hfac*": [{"step": "hfac* + H2O* → Hhfac* + OH*", "rev-vdW-DF2": [0.11, 0.4, 7.5, 7.9, 8.2], "r²SCAN+rVV10": [0.26, 0.3, 8.4, 8.8, 9.0], "optB88-vdW": [0.12, 0.45, 6.9, 7.5, 7.9], "RPBE": [-0.07, 1.06, 0.4, 2.1, 3.3], "bonds_at_the_saddle": "O–H 1.32 Å, O–H 1.15 Å", "log10_prefactor": 11.4}, {"step": "hfac* → CF2C(O)CHC(CF3)O* + F*", "rev-vdW-DF2": [0.14, 0.92, 3.3, 4.9, 6.0], "r²SCAN+rVV10": [-0.16, 0.85, 4.0, 5.5, 6.5], "optB88-vdW": [0.12, 0.87, 3.8, 5.3, 6.4], "RPBE": [0.69, 1.33, -1.2, 1.2, 2.9], "bonds_at_the_saddle": "C–F 1.93 Å", "log10_prefactor": 13.0}, {"step": "hfac* → CF3C(O)CC(CF3)O* + H*", "values": "as above"}]}, "the_precursor_alone": {"about": "One dose and purge of the precursor on the clean face at 400 °C, in rev-vdW-DF2's simulation.", "gases_given_off_less_taken_up_per_nm2": {"Cu(hfac)2(g)": -2.0, "HF(g)": 1.2, "Hhfac(g)": 1.1, "C2H2(g)": 0.13, "H2(g)": 0.056, "C2H4(g)": 0.018}, "left_on_each_nm2": {"CF3C(O)CC(CF3)O*": 2.5, "F*": 0.67, "CCO*": 0.62}, "one_of_its_routes": "Cu(hfac)2(g) → Cu(s) + Hhfac(g) + CF3C(O)CC(CF3)O*", "steps": [{"step": "Cu(hfac)2(g) → Cu(hfac)2*", "values": "as above"}, {"step": "Cu(hfac)2* → Cu(hfac)* + hfac*", "values": "as above"}, {"step": "Cu(hfac)* → Cu* + hfac*", "values": "as above"}, {"step": "hfac* → CF3C(O)CC(CF3)O* + H*", "values": "as above"}, {"step": "hfac* + H* → Hhfac*", "values": "as above"}, {"step": "Hhfac* → Hhfac(g)", "values": "as above"}, {"step": "Cu* → Cu(s)", "values": "as above"}]}, "by_thermodynamics": {"about": "Each reactant's most favourable overall reaction by itself or with the film, whatever its rate, among the calculated solids and this network's gases, by rev-vdW-DF2's free energy at 300 °C.", "Cu(hfac)2": {"reaction": "4 Cu(s) + Cu(hfac)2(g) → 5 CuF2(s) + 8 C(s) + 2 CO2(g) + 2 HF(g)", "electronic energy, and free energy at 200, 300 and 400 °C with each gas at 1 bar, in eV": {"rev-vdW-DF2": [-5.39, -7.35, -7.71, -8.06], "r²SCAN+rVV10": [-7.94, -9.89, -10.25, -10.61], "optB88-vdW": [-6.79, -8.75, -9.11, -9.46], "RPBE": [-3.96, -5.91, -6.27, -6.63]}, "agreement": "The functionals agree on the sign at 300 °C, where they differ by up to 3.98 eV, or 48% of its mean size."}, "H2O": "none"}, "decomposition_in_the_gas": {"method": "Single points in Gaussian bases in our DFT code, on PBE0-D3(BJ) structures, for the single steps that a search with the learned potential OrbMol-v2 found likeliest. Saddles have transition-state theory's rates, and bonds that break without one a ceiling, from rejoining at every collision. The rates are for 10 Pa of the vapour in 100 Pa of N2, and are forward ones alone, so less is lost where the products rejoin. Surfaces, chains and routes of several steps aren't counted, and can be far faster. Against 5 measured rates of silanes' and aluminium alkyls' eliminations at high pressure, the rates were off by a mean factor of 18.1 in ωB97M-V, 19.8 in PBE0-D3(BJ) and 86.0 in r²SCAN-D4. As free-energy barriers, in ωB97M-V, 8 differences between them of over 0.2 eV (0.68 on average) were 29% off, and 100% had the right sign. So ωB97M-V missed our pass mark (tenfold, with differences under 50% off and 85% right in sign). No transition metal's rate was checked, nor the slowing at low pressure. These rates aren't in the simulation.", "Cu(hfac)2": {"fastest_at_400_°C": "Cu(hfac)2 → Cu(hfac) + hfac", "log10 of a ceiling on the calculated channels' forward rate per second at 200, 300 and 400 °C": {"ωB97M-V": [-12.0, -6.1, -2.0], "PBE0-D3(BJ)": [-12.3, -6.5, -2.4], "r²SCAN-D4": [-9.9, -5.6, -2.3], "ωB97M(2)": [-8.6, -3.4, 0.3]}}, "H2O": {"fastest_at_400_°C": "H2O → OH + H", "log10 of a ceiling on the calculated channels' forward rate per second at 200, 300 and 400 °C": {"ωB97M-V": [-45.4, -36.0, -29.4], "PBE0-D3(BJ)": [-44.1, -35.0, -28.5], "r²SCAN-D4": [-44.1, -34.9, -28.5], "ωB97M(2)": [-45.7, -36.3, -29.6], "CCSD(T)": [-45.7, -36.3, -29.6]}}}}, "simulated_growth": {"about": "Simulated every 25 °C. Growth is the metal's atoms a nm² in the last cycle, and counts from 0.15. It's unlimited, as in chemical vapour deposition, if it's over 30 or if a dose of the precursor by itself still deposits over a quarter as much after 200 to 1,900 s of it, on the shared steps, which lack any traps or routes that this cycle's add. That deposit may then still be changing, by tenfold or more. What one reactant deposits otherwise is named at about that share, and etching is a net loss of the metal. Such rates assume an endless supply of gas. Self-limited growth needn't be saturated, since the cycle may clear the residues that stop a reactant by itself. A window is where growth is self-limited, the metal's share of the deposit is within 9 at.% of the film's, the precursor doesn't go on depositing with its residues, and no foreign solid is named. One is named only if it's favoured at the end of every dose (in unlimited growth, of the precursor's), among the elements and the incomplete set of compounds, nearly all binary, that were calculated. The face also has to hold over one atom a nm² of each of its foreign elements, even if only in whole ligands, so a solid may be favoured within a window too. Of several, the one that gains most for each of its atoms is named, though another may be more stable. Wherever growth passed those tests as self-limited, up to five cycles were also run with the precursor's dose 100 times as long, and likewise with that of any co-reactant with Al or Zn. The precursor's part of a deposit is its metal, and that co-reactant's is all the rest. Unless that part was then under 4.5 atoms a nm², or under 7.5 times the usual growth, whole runs followed with the dose 10 and 100 times as long, and one that swings gives its mean. A rise from one length to the next is steep if each usual dose's length adds over 0.15 atoms a nm², and over a quarter of the usual growth. Growth doesn't count as self-limited where that part passes 45 atoms a nm² (80 for the precursor on a metal, with a co-reactant of Si or B, or with one of Al or Zn where the precursor alone deposits under 0.15) with or after a steep rise, even if it then levels off. Where the hundredfold dose gave under 45, but over 13.5 and over 22.5 times the usual growth, a dose 1,000 times as long was run too, which counts only if its own rise is steep. All those runs start from the clean face, which a longer dose can poison sooner, so a rise can be missed. The amounts are given up to 400 °C, and not for the further runs. All four functionals put every checked deposition from a halide, a carbonyl or RuO4 too far uphill, by about half of its enthalpy's mean size, so a lack of growth, or etching, may be false even where they agree.", "doubt": "As the precursor lands, a ligand already lets go of much of its hold on the metal, so its binding includes that, and its first barriers aren't those of the whole molecule. Whether a search finds such a form is partly chance, and can make similar precursors' binding differ by over 2 eV. The precursor's carbon has no sink in the model's main runs, so any that stays shuts the face, and limits the growth by assumption. A lack of deposition by the precursor alone, or a window's upper end, is therefore no sign that it's stable. In the other limit, if its carbon can also become graphite with no barrier, which may be too easy, the precursor alone still stops up to 650 °C in rev-vdW-DF2. Other residues, or fragments that don't reach bare C, can still shut the face, so that is no sign of stability either. Near or below the simulated amounts of O*, DFT's layers rebuild the face or react, so their saturation is unsure, and a real face may go on reacting.", "rev-vdW-DF2": {"outcomes": {"50 to 350 °C": "no growth of Cu, with solid C favoured", "375 to 425 °C": "self-limited growth, with solid C favoured", "450 to 650 °C": "self-limited growth"}, "°C": [100, 150, 200, 250, 300, 350, 400], "Cu in a cycle": [0, 0, 0, 0, 0, 0.12, 0.86], "Cu from the precursor alone, with no sink for its carbon": [0, 0, 0, 0, 0, 0, 0], "Cu from the precursor alone, if its residues can form solids, and its carbon graphite, with no barrier": [0, 0, 0, 0, 0, 0, 0], "C left in broken ligands by its first dose": [3.1, 10, 14, 14, 14, 14, 14], "at_350_°C_where_the_cycles_give_no_growth": {"left_on_each_nm2": {"CCO*": 9.2, "C2*": 0.12}, "most_limiting_step": "CC(O)O* → CO2* + C*, in the dose and purge of H2O. Its barrier on the bare face is 0.76 eV. Made ten times faster both ways, it raises the growth a few cycles later from 0.12 to 1.4, the most of 37 tried that pile up no residue. Over the last 20 of 200 more cycles the mean growth is 1.4 with that haste, and 0.12 without."}}, "r²SCAN+rVV10": {"outcomes": {"50 to 350 °C": "no growth of Cu, with solid C favoured", "375 to 400 °C": "self-limited growth, with solid C favoured", "425 to 650 °C": "self-limited growth"}, "°C": [100, 150, 200, 250, 300, 350, 400], "Cu in a cycle": [0, 0, 0, 0, 0, 0.14, 1.1], "Cu from the precursor alone, with no sink for its carbon": [0, 0, 0, 0, 0, 0, 0], "Cu from the precursor alone, if its residues can form solids, and its carbon graphite, with no barrier": [0, 0, 0, 0, 0, 0, 0], "C left in broken ligands by its first dose": [3.9, 11, 14, 14, 12, 11, 10], "at_350_°C_where_the_cycles_give_no_growth": {"left_on_each_nm2": {"CCO*": 8.8, "O*": 4.1, "C2*": 0.34}, "most_limiting_step": "CC(O)O* → CO2* + C*, in the dose and purge of H2O. Its barrier on the bare face is 0.78 eV. Made ten times faster both ways, it raises the growth a few cycles later from 0.14 to 0.79, the most of 41 tried that pile up no residue. Over the last 20 of 200 more cycles the mean growth is 0.83 with that haste, and 0.14 without."}}, "optB88-vdW": {"outcomes": {"50 to 350 °C": "no growth of Cu, with solid C favoured", "375 to 450 °C": "self-limited growth, with solid C favoured", "475 to 650 °C": "self-limited growth"}, "°C": [100, 150, 200, 250, 300, 350, 400], "Cu in a cycle": [0, 0, 0, 0, 0, 0.063, 0.47], "Cu from the precursor alone, with no sink for its carbon": [0, 0, 0, 0, 0, 0, 0], "Cu from the precursor alone, if its residues can form solids, and its carbon graphite, with no barrier": [0, 0, 0, 0, 0, 0, 0], "C left in broken ligands by its first dose": [0.4, 4.8, 12, 14, 14, 14, 13], "at_350_°C_where_the_cycles_give_no_growth": {"left_on_each_nm2": {"CCO*": 9.7, "C2*": 0.082}, "most_limiting_step": "CC(O)O* → CO2* + C*, in the dose and purge of H2O. Its barrier on the bare face is 0.75 eV. Made ten times faster both ways, it raises the growth a few cycles later from 0.063 to 1.1, the most of 39 tried that pile up no residue. Over the last 20 of 200 more cycles the mean growth is 1.2 with that haste, and 0.063 without."}}, "RPBE": {"outcomes": {"50 to 650 °C": "no growth of Cu"}, "°C": [100, 150, 200, 250, 300, 350, 400], "Cu in a cycle": [0, 0, 0, 0, 0, 0, 0], "Cu from the precursor alone, with no sink for its carbon": [0, 0, 0, 0, 0, 0, 0], "Cu from the precursor alone, if its residues can form solids, and its carbon graphite, with no barrier": [0, 0, 0, 0, 0, 0, 0], "C left in broken ligands by its first dose": [0, 0, 0, 0, 0, 0, 0], "at_400_°C_where_the_cycles_give_no_growth": {"left_on_each_nm2": {}, "most_limiting_step": "hfac* → CF3C(O)CC(CF3)O* + H*, in the dose and purge of Cu(hfac)2. Its barrier on the bare face is 1.30 eV. Made ten times faster both ways, it raises the growth a few cycles later from 5.2e-05 to 0.0002, the most of 39 tried that pile up no residue. Over the last 20 of 200 more cycles the mean growth is 0.00019 with that haste, and 5.2e-05 without."}}, "rev-vdW-DF2, if every adsorbate crowds every other": {"50 °C": "no growth of Cu", "75 to 325 °C": "no growth of Cu, with solid C favoured", "350 to 425 °C": "self-limited growth, with solid C favoured", "450 to 650 °C": "self-limited growth"}}, "one_simulated_cycle": {"about": "Cycle 100 of rev-vdW-DF2's simulation at 400 °C, on each nm². Only the largest amounts are given.", "doses": [{"dose": "Cu(hfac)2", "gases_given_off_less_taken_up": {"Cu(hfac)2(g)": -0.86, "Hhfac(g)": 0.51, "HF(g)": 0.43, "C2H2(g)": 0.061, "H2(g)": 0.045, "C2H4(g)": 0.013}, "left_after_its_purge": {"CCO*": 6.0, "CF3C(O)CC(CF3)O*": 1.1, "F*": 0.27}}, {"dose": "H2O", "gases_given_off_less_taken_up": {"HF(g)": 6.8, "H2O(g)": -5.1, "CO2(g)": 3.6, "C2H2(g)": 1.0, "H2(g)": 0.66, "CO(g)": 0.24}, "left_after_its_purge": {"CCO*": 5.8, "C2*": 0.054}}]}, "simulated_window_up_to_400_°C": {"rev-vdW-DF2": "none", "r²SCAN+rVV10": "none", "optB88-vdW": "none", "RPBE": "none", "agreement": "No functional has one.", "rev-vdW-DF2, if every adsorbate crowds every other": "none", "self-limited growth, without the window's other conditions": {"rev-vdW-DF2": "375 to 400 °C", "r²SCAN+rVV10": "375 to 400 °C", "optB88-vdW": "375 to 400 °C", "RPBE": "none"}}}